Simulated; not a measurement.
{"formula": "Ag2Bi2NpS6", "space_group": "C2/m", "property": "refractive index and optical absorption", "method": {"name": "r²SCAN+rVV10 by independent particles, moved to HSE06's gap, without excitons, local fields, phonons or spin–orbit coupling", "program": "dft", "known_error": "We have no test on magnets, and in our tests on 54 other crystals with direct gaps over 1.2 eV, it missed the refractive index measured below the gap by 3% on average."}, "notes": ["In a magnet one shift for all transitions is crude, and those within an ion's own shell, which colour many such crystals, are missing. With Bi and Np, spin–orbit coupling could lower the edge by anything from almost nothing to about 1.2 eV, and no value from this spectrum is corrected for that. If p, d or f levels of Bi and Np form a band edge, spin–orbit coupling mixes them, which can brighten a weak or forbidden transition, though not one that parity forbids, and can shrink the spread between polarisations. r²SCAN+rVV10 misplaces the f levels of Np, so the transitions from or to them are unreliable.", "Spin–orbit coupling, which is left out, splits a partly filled f shell, and may change the gap and this spectrum markedly.", "The onsets share the error of HSE06's gap. We have no test on such magnets, and in our tests on four magnetic dioxides of actinides HSE06 missed the measured gap by 0.3 eV on average.", "The remaining notes are on the crystal's structure and ground state.", "A partly filled 5f shell has several states in r²SCAN, and a calculation can end in one that is up to 0.1 eV per atom above the lowest, with another gap and another ranking of the magnetic orders.", "The ground state's moments on neptunium are the spins alone, without the orbital moments that spin–orbit coupling brings. The real moments on neptunium, and their order, may be quite different, or they may vanish.", "r²SCAN puts the filled 5f levels of neptunium too high and the empty ones too low, so the real gap may be much wider than r²SCAN's.", "r²SCAN+rVV10 can choose the wrong magnetic order, or give one to a crystal that really has none."], "caution": "Some of these results are doubtful; see the notes after them.", "structure": {"cell": {"a": 7.032, "b": 12.064, "c": 6.475, "beta": 109.94}, "sites": [["Ag", "4g", 0, 0.1595, 0], ["Bi", "4h", 0, 0.3319, 0.5], ["Np", "2c", 0, 0, 0.5], ["S", "4i", 0.2387, 0, 0.252], ["S", "8j", 0.2389, 0.1644, 0.7494]], "relaxed_in": "r²SCAN+rVV10", "starting_structure": "a calculated one from the Alexandria database"}, "values": {"refractive_index_at_long_wavelengths": 3.15, "electronic_permittivity": 9.91, "refractive_index_at_589_nm": 3.66, "refractive_index_at_589_nm_by_polarisation": {"at 38° from c": 3.29, "along b": 3.61, "at 18° from a": 4.05}, "birefringence_at_long_wavelengths": 0.44, "birefringence_at_589_nm": 0.761, "abbe_number": null, "onset_of_direct_absorption_at_1_per_μm_eV": 1.85, "onset_above_band_gap_eV": 0.31, "onset_of_direct_absorption_at_10_per_μm_eV": 2.4, "direct_absorption_at_589_nm_per_μm": 3.4, "efficiency_of_an_ideal_solar_cell_0.5_μm_thick_by_direct_absorption_percent": 21.7}, "ground_state": {"method": "r²SCAN+rVV10", "program": "dft", "energy_above_hull_meV_per_atom": 22, "magnetic_order": "antiferromagnetic", "kind_of_order_is_decided_in_this_method": false}, "notes_on_the_results": {"notes": ["Every transition is moved up by 0.75 eV, which makes the least direct gap 1.55 eV, as in HSE06. That is also its band gap, to within 0.02 eV.", "The transition across r²SCAN+rVV10's least direct gap is forbidden or nearly so: its Kane energy 2|p|²/m is under 0.01 eV. The first transition at that point whose mean Kane energy is 1 eV or more lies 1.62 eV higher.", "Some polarisation reaches 1 per μm at 1.81 eV, and at 1.95 eV all of them do, a spread of 0.14 eV. The first polarisation lies at 37° from a and the last nearly perpendicular to the ab plane, 57° apart.", "Up to 9 eV, the mean ε₂, smoothed by 0.1 eV, has a peak of 17 at 4.6 eV.", "Light of 589 nm lies above the direct gap, so the index there is the real part of a complex one, which we haven't tested and which can change fast with the wavelength. The mean index rises by 0.2418 from 656 to 486 nm, for an Abbe number of 11.0, which doesn't count, since the crystal absorbs at or near those wavelengths.", "Sunlight (AM1.5G) offers 27.7 mA/cm² above the band gap of 1.54 eV, of which a film 500 nm thick on a mirror, with no reflection at its front, absorbs 19.2. With only the radiative loss of a perfect absorber with that gap, a film's efficiency would be 21.7%.", "The remaining notes are on the crystal's structure and ground state.", "The crystal's relaxation moved far from the starting structure.", "The magnetic order is undecided, since the states that were compared may fill their orbitals differently.", "An earlier run with moments ended about 53 meV per atom below the ground state that is given, in a state of the electrons that the final runs didn't find again. So the crystal's energy is probably too high by about that, and the differences between its magnetic orders are in doubt."]}, "run_times": {"this_property": ["HSE06 single point with band energies, 2 runs (22 atoms, 18 k-points, bands at 8 k-points, spin-polarised): 16 min each on 32 vCPUs (Intel Xeon).", "PBEsol+U single point, 2 runs (22 atoms, 9 k-points, spin-polarised): 28 s to 1.8 min each on 4 vCPUs (Intel Xeon).", "PBEsol+U single point (22 atoms, 9 k-points, spin-polarised): 74 s on 16 vCPUs (Intel Xeon).", "PBEsol+U search for the lowest filling of the orbitals (22 atoms, 9 k-points, spin-polarised, light settings): 4.2 min on 4 vCPUs (Intel Xeon).", "r²SCAN+rVV10 single point with independent-particle optics (22 atoms, 90 k-points, 120 empty bands, k·p interpolation between the k-points, spin-polarised): 38 min on 32 vCPUs (Intel Xeon).", "r²SCAN+rVV10 single point with independent-particle optics (22 atoms, 90 k-points, 1 k-point for the optics, 57 empty bands, spin-polarised): 11 min on 16 vCPUs (Intel Xeon).", "Together these used 41 vCPU-hours."]}}